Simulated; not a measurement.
{"material": "P6/mmm VB₂(10-12) on P-62m Pd₂Si(10-10)", "family": "joints between two conductors", "design": {"substrate": "Pd2Si", "film": "VB2", "fit": 1}, "method": "One abrupt interface between two stoichiometric slabs in vacuum, at 0 K, with the film strained to the substrate. Indices are on the axes of each space group's standard setting. Each crystal was relaxed beforehand in r²SCAN+rVV10 in VASP. The learned potential PET-MAD ranked its faces and endings, and with D3 chose the arrangement, and but for magnetic metals and some other magnets set the film's thinning and inner displacements and each slab's far face, which DFT holds as they are. r²SCAN+rVV10 in our DFT code (PAW, 480 eV, dipole correction) relaxed up to 6 Å on each side of the interface, and the same atoms of each slab alone, for up to three pairs of endings. The values are those of the pair whose joined cell has the lowest energy in that DFT, once their unlike far faces are allowed for. The joined cells have the same atoms, and what one far face costs more than another is taken from single points of the same method, on slabs as wide as one repeat of the ending, which have those far faces, as the potential relaxed them, under the same top.", "check_against_measurements": {"summary": "The works were compared with published values for 30 pairs. The 6 pairs of solid elements, whose values rest on estimated surface energies, were 0.27 J/m² off (root mean square), but the 24 of a metal on a carbide, nitride or boride, mostly measured as liquid drops and then raised by 28% (the median by which the solid metals' calculated surface energies exceed their liquids' measured surface tensions), were 1.3 J/m² too high on average, and their differences hardly beat predicting none (1.15 against 1.26 J/m²). The work functions of 41 faces, nearly all of elements, were 0.31 eV off, and 0.11 eV too low on average. Works between other compounds, and the distance, are unchecked. About a fifth of the library was added after this comparison: most of its magnets, ordered alloys and semimetals, every crystal of over 24 atoms, and those with Pr, Nd or a noble gas.", "properties": {"work of separation": {"bar": "missed, with an error in a change of 1.18 J/m², against a bar of 0.45 and 1.44 for predicting no change", "least_change_taken_as_resolved": "1.45 J/m²"}, "contact potential": {"bar": "missed, with an error in a change of 0.41 eV, against a bar of 0.30 and 0.82 for predicting no change", "least_change_taken_as_resolved": "0.45 eV"}}}, "warnings": ["Nothing tests how far the two crystals would react in time, or whether this interface could be grown. Other faces, endings or oxygen contents can give very different values."], "caution": "Some of these results are doubtful; see the notes after them.", "substrate": {"formula": "Pd2Si", "space_group": "P-62m", "lattice_lengths_A": [6.466, 6.466, 3.492], "face": "(10-10)", "cells_in_the_ending": 1, "outer_planes_before_relaxing": "Pd₂Si, Pd at 1.5 Å, Si at 1.9 Å, Pd at 2.2 Å", "on_the_relaxed_bare_face": "each element's outermost atom lies at a depth of 0.0 Å for Pd and 0.1 Å for Si", "bare_work_function_eV": 4.69}, "film": {"formula": "VB2", "space_group": "P6/mmm", "lattice_lengths_A": [2.986, 2.986, 3.008], "face": "(10-12)", "cells_in_the_ending": 1, "outer_planes_before_relaxing": "V, B at 0.4 Å, B at 0.9 Å, V at 1.3 Å", "on_the_relaxed_bare_face": "each element's outermost atom lies at a depth of 0.0 Å for V and 0.3 Å for B", "note": "The lattice lengths are the unstrained crystal's, and the bare levels the strained film's.", "bare_work_function_eV": 3.88}, "fit": "5 cells of VB₂(10-12) on 4 of Pd₂Si(10-10), with [4-2-2-3] along [0001], in 90.3 Å² and 228 atoms; the film is strained by +4.5% and −3.2% in the plane and +0.0% along its normal", "values": {"work_of_separation_J_per_m2": 3.49, "shortest_distance_across_A": 2.19, "contact_potential_eV": -0.81}, "standard_errors": {"work_of_separation_J_per_m2": 0.01, "contact_potential_eV": 0.04, "shortest_distance_across_A": 0.03}, "definitions": {"work_of_separation_J_per_m2": "The energy to part the interface into two relaxed slabs, with the film still strained.", "shortest_distance_across_A": "The shortest distance between an atom of the substrate and one of the film.", "contact_potential_eV": "The film's work function less the substrate's, on the bare faces that join.", "standard_errors": "Rough allowances for tied endings, a field in a slab, charge in r²SCAN's bands or a semimetal's gap on the k-mesh. They aren't statistical, and leave out the method's own error."}, "search": ["the learned potential PET-MAD, with D3's dispersion, relaxed 96 placings of 6 pairs of endings, and has a work of separation of 3.85 J/m² for this one", "Pd₂Si ends, before relaxing and in one cell of its face, in Pd₂Si, Pd at 1.5 Å, Si at 1.9 Å, Pd at 2.2 Å", "VB₂ ends, before relaxing and in one cell of its face, in V, B at 0.4 Å, B at 0.9 Å, V at 1.3 Å"], "other_endings": null, "bonding": "shortest distance across 2.19 Å (B–Si, the film's atom first); contacts within 1.17 times their covalent radii and 0.7 Å of both atoms' shortest: B–Si 2.2 per nm² at 2.19–2.23 Å, B–Pd 6.6 per nm² at 2.20–2.47 Å, V–Si 7.8 per nm² at 2.34–2.80 Å, V–Pd 16.6 per nm² at 2.55–3.13 Å", "structure": {"cell_A": [[6.983, 0.0, 0.0], [0.0, 12.931, 0.0], [0.0, 0.0, 40.32]], "symbols": "Pd Si Pd Pd Si Pd Pd Pd Si Pd Si Pd Pd Si Pd Pd Pd Si Pd Si Pd Pd Si Pd Pd Pd Si Pd Si Pd Pd Si Pd Pd Pd Si Pd Si Pd Pd Si Pd Pd Pd Si Pd Si Pd Pd Si Pd Pd Pd Si Pd Si Pd Pd Si Pd Pd Pd Si Pd Si Pd Pd Si Pd Pd Pd Si Pd Si Pd Pd Si Pd Pd Pd Si Pd Si Pd Pd Si Pd Pd Pd Si Pd Si Pd Pd Si Pd Pd Pd Si Pd Si Pd Pd Si Pd Pd Pd Si B B V B B V B B V B B V B B V B B V B B V B B V B B V B B V B B V B B V B B V B B V B B V B B V B B V B B V B B V B B V B B V B B V B B V B B V B B V B B V B B V B B V B B V B B V B B V B B V B B V B B V B B V B B V B B V B B V B B V B B V", "substrate_atoms": 108, "positions_from_the_learned_potential_A": [[1.74, 4.07, 6.91], [1.75, 12.91, 7.33], [6.98, 1.79, 7.58], [6.98, 5.28, 8.74], [1.75, 3.24, 9.05], [1.74, 0.9, 9.56], [6.98, 2.58, 11.01], [1.75, 4.75, 10.93], [6.98, 12.92, 10.99], [1.75, 0.86, 12.44], [1.75, 3.23, 12.82], [0.0, 5.19, 13.16], [0.0, 1.96, 14.35], [1.75, 6.47, 14.69], [1.75, 4.09, 15.07], [0.0, 5.78, 16.56], [1.75, 1.52, 16.56], [0.0, 3.23, 16.56], [1.75, 4.04, 18.08], [1.75, 0.02, 18.44], [6.96, 1.83, 18.8], [6.94, 5.24, 19.89], [2.15, 3.26, 20.31], [1.78, 0.87, 20.79], [0.05, 2.95, 21.52], [2.07, 4.96, 21.94], [0.01, 0.46, 22.43], [1.74, 10.54, 6.91], [1.75, 6.45, 7.33], [6.98, 8.26, 7.58], [6.98, 11.74, 8.74], [1.75, 9.71, 9.05], [1.74, 7.37, 9.56], [6.98, 9.05, 11.01], [1.75, 11.22, 10.93], [6.98, 6.46, 10.99], [1.75, 7.32, 12.44], [1.75, 9.7, 12.82], [0.0, 11.66, 13.16], [0.0, 8.43, 14.35], [1.75, 12.93, 14.69], [1.75, 10.55, 15.07], [0.0, 12.24, 16.56], [1.75, 7.99, 16.56], [0.0, 9.7, 16.56], [1.74, 10.55, 18.07], [1.69, 6.46, 18.4], [6.97, 8.45, 18.65], [6.94, 11.88, 19.85], [1.23, 9.81, 20.34], [1.56, 7.41, 20.62], [6.85, 8.84, 22.47], [1.22, 11.25, 22.35], [6.95, 6.5, 22.16], [5.23, 4.07, 6.91], [5.24, 12.91, 7.33], [3.49, 1.79, 7.58], [3.49, 5.28, 8.74], [5.24, 3.24, 9.05], [5.24, 0.9, 9.56], [3.49, 2.58, 11.01], [5.24, 4.75, 10.93], [3.49, 12.92, 10.99], [5.24, 0.86, 12.44], [5.24, 3.23, 12.82], [3.49, 5.19, 13.16], [3.49, 1.96, 14.35], [5.24, 6.47, 14.69], [5.24, 4.09, 15.07], [3.49, 5.78, 16.56], [5.24, 1.52, 16.56], [3.49, 3.23, 16.56], [5.25, 4.01, 18.06], [5.22, 0.07, 18.49], [3.51, 1.87, 18.76], [3.58, 5.43, 19.75], [4.97, 3.32, 20.39], [5.13, 0.89, 20.95], [3.52, 2.61, 22.38], [5.08, 4.98, 22.27], [3.23, 12.49, 22.15], [5.23, 10.54, 6.91], [5.24, 6.45, 7.33], [3.49, 8.26, 7.58], [3.49, 11.74, 8.74], [5.24, 9.71, 9.05], [5.24, 7.37, 9.56], [3.49, 9.05, 11.01], [5.24, 11.22, 10.93], [3.49, 6.46, 10.99], [5.24, 7.32, 12.44], [5.24, 9.7, 12.82], [3.49, 11.66, 13.16], [3.49, 8.43, 14.35], [5.24, 12.93, 14.69], [5.24, 10.55, 15.07], [3.49, 12.24, 16.56], [5.24, 7.99, 16.56], [3.49, 9.7, 16.56], [5.22, 10.59, 17.99], [5.33, 6.44, 18.35], [3.5, 8.36, 18.71], [3.5, 11.74, 19.86], [5.35, 9.76, 20.16], [5.37, 7.44, 20.59], [3.31, 9.31, 21.45], [5.38, 11.09, 22.08], [3.55, 6.87, 21.91], [1.16, 11.2, 33.41], [1.21, 9.54, 33.17], [6.25, 10.48, 32.61], [4.07, 11.5, 32.44], [4.05, 9.87, 31.98], [1.96, 10.84, 31.38], [6.8, 11.84, 30.98], [6.82, 10.2, 30.54], [4.71, 11.18, 30.12], [1.23, 9.56, 29.69], [1.22, 7.93, 29.26], [0.51, 11.5, 28.83], [5.39, 12.48, 28.41], [5.38, 10.85, 27.96], [1.88, 9.24, 27.52], [6.76, 10.22, 27.08], [6.76, 8.59, 26.63], [6.06, 12.15, 26.27], [2.56, 10.56, 25.78], [3.98, 11.53, 25.37], [0.45, 9.91, 24.96], [5.38, 10.88, 24.45], [5.33, 9.24, 23.99], [3.35, 10.28, 23.79], [2.56, 0.86, 33.41], [2.61, 12.12, 33.17], [0.67, 0.14, 32.61], [5.46, 1.16, 32.44], [5.44, 12.46, 31.98], [3.35, 0.49, 31.38], [1.21, 1.49, 30.98], [1.23, 12.78, 30.54], [6.11, 0.84, 30.12], [2.63, 12.15, 29.69], [2.62, 10.52, 29.26], [1.9, 1.16, 28.83], [6.79, 2.13, 28.42], [6.78, 0.5, 27.98], [3.28, 11.83, 27.54], [1.17, 12.8, 27.11], [1.17, 11.18, 26.65], [0.46, 1.81, 26.3], [3.94, 0.23, 25.83], [5.36, 1.19, 25.46], [1.84, 12.51, 24.95], [6.78, 0.52, 24.57], [6.74, 11.82, 24.01], [4.76, 0.03, 23.86], [3.95, 3.44, 33.41], [4.01, 1.78, 33.17], [2.06, 2.72, 32.61], [6.86, 3.74, 32.44], [6.84, 2.11, 31.98], [4.75, 3.08, 31.38], [2.61, 4.08, 30.98], [2.62, 2.44, 30.54], [0.52, 3.42, 30.12], [4.02, 1.81, 29.69], [4.02, 0.18, 29.26], [3.3, 3.74, 28.83], [1.2, 4.73, 28.41], [1.18, 3.1, 27.99], [4.67, 1.49, 27.57], [2.56, 2.46, 27.13], [2.55, 0.83, 26.69], [1.86, 4.39, 26.3], [5.32, 2.81, 25.85], [6.73, 3.73, 25.45], [3.19, 2.14, 25.06], [1.16, 3.06, 24.53], [1.13, 1.47, 24.12], [6.07, 2.46, 23.84], [5.35, 6.03, 33.41], [5.4, 4.36, 33.17], [3.46, 5.31, 32.61], [1.27, 6.33, 32.44], [1.25, 4.7, 31.98], [6.15, 5.66, 31.38], [4.01, 6.67, 30.98], [4.02, 5.02, 30.54], [1.92, 6.01, 30.12], [5.42, 4.39, 29.69], [5.41, 2.76, 29.26], [4.7, 6.33, 28.83], [2.6, 7.32, 28.39], [2.58, 5.69, 27.97], [6.06, 4.08, 27.56], [3.95, 5.06, 27.11], [3.94, 3.43, 26.69], [3.26, 6.98, 26.24], [6.72, 5.38, 25.82], [1.17, 6.31, 25.37], [4.59, 4.7, 25.02], [2.56, 5.62, 24.49], [2.53, 3.98, 24.02], [0.45, 4.94, 23.88], [6.75, 8.62, 33.41], [6.8, 6.95, 33.17], [4.86, 7.9, 32.61], [2.67, 8.92, 32.44], [2.65, 7.29, 31.98], [0.56, 8.25, 31.38], [5.4, 9.25, 30.98], [5.42, 7.61, 30.54], [3.32, 8.6, 30.12], [6.82, 6.98, 29.69], [6.81, 5.35, 29.26], [6.09, 8.92, 28.83], [3.99, 9.9, 28.39], [3.98, 8.27, 27.95], [0.48, 6.66, 27.53], [5.36, 7.64, 27.08], [5.34, 6.01, 26.66], [4.67, 9.57, 26.26], [1.17, 7.97, 25.74], [2.57, 8.92, 25.29], [6.03, 7.31, 24.94], [3.99, 8.26, 24.39], [3.93, 6.57, 24.01], [1.94, 7.54, 23.69]], "relaxed_positions_A": [[1.74, 4.07, 6.91], [1.75, 12.91, 7.33], [6.98, 1.79, 7.58], [6.98, 5.28, 8.74], [1.75, 3.24, 9.05], [1.74, 0.9, 9.56], [6.98, 2.58, 11.01], [1.75, 4.75, 10.93], [6.98, 12.92, 10.99], [1.75, 0.86, 12.44], [1.75, 3.23, 12.82], [0.0, 5.19, 13.16], [0.0, 1.96, 14.35], [1.75, 6.47, 14.69], [1.75, 4.09, 15.07], [0.0, 5.78, 16.56], [1.75, 1.52, 16.56], [0.0, 3.23, 16.56], [1.74, 4.04, 18.09], [1.74, 0.01, 18.44], [6.95, 1.78, 18.79], [6.97, 5.3, 19.9], [2.14, 3.27, 20.34], [1.8, 0.9, 20.82], [0.0, 2.96, 21.47], [2.11, 4.95, 22.0], [-0.02, 0.49, 22.38], [1.74, 10.54, 6.91], [1.75, 6.45, 7.33], [6.98, 8.26, 7.58], [6.98, 11.74, 8.74], [1.75, 9.71, 9.05], [1.74, 7.37, 9.56], [6.98, 9.05, 11.01], [1.75, 11.22, 10.93], [6.98, 6.46, 10.99], [1.75, 7.32, 12.44], [1.75, 9.7, 12.82], [0.0, 11.66, 13.16], [0.0, 8.43, 14.35], [1.75, 12.93, 14.69], [1.75, 10.55, 15.07], [0.0, 12.24, 16.56], [1.75, 7.99, 16.56], [0.0, 9.7, 16.56], [1.75, 10.55, 18.1], [1.69, 6.45, 18.41], [6.97, 8.43, 18.67], [6.94, 11.91, 19.89], [1.16, 9.82, 20.37], [1.59, 7.43, 20.66], [6.89, 8.83, 22.51], [1.23, 11.28, 22.42], [6.98, 6.48, 22.15], [5.23, 4.07, 6.91], [5.24, 12.91, 7.33], [3.49, 1.79, 7.58], [3.49, 5.28, 8.74], [5.24, 3.24, 9.05], [5.24, 0.9, 9.56], [3.49, 2.58, 11.01], [5.24, 4.75, 10.93], [3.49, 12.92, 10.99], [5.24, 0.86, 12.44], [5.24, 3.23, 12.82], [3.49, 5.19, 13.16], [3.49, 1.96, 14.35], [5.24, 6.47, 14.69], [5.24, 4.09, 15.07], [3.49, 5.78, 16.56], [5.24, 1.52, 16.56], [3.49, 3.23, 16.56], [5.26, 4.02, 18.08], [5.21, 0.06, 18.47], [3.5, 1.88, 18.77], [3.57, 5.47, 19.78], [4.92, 3.35, 20.4], [5.11, 0.91, 20.97], [3.58, 2.61, 22.46], [5.11, 5.0, 22.33], [3.26, 12.5, 22.15], [5.23, 10.54, 6.91], [5.24, 6.45, 7.33], [3.49, 8.26, 7.58], [3.49, 11.74, 8.74], [5.24, 9.71, 9.05], [5.24, 7.37, 9.56], [3.49, 9.05, 11.01], [5.24, 11.22, 10.93], [3.49, 6.46, 10.99], [5.24, 7.32, 12.44], [5.24, 9.7, 12.82], [3.49, 11.66, 13.16], [3.49, 8.43, 14.35], [5.24, 12.93, 14.69], [5.24, 10.55, 15.07], [3.49, 12.24, 16.56], [5.24, 7.99, 16.56], [3.49, 9.7, 16.56], [5.22, 10.59, 18.01], [5.33, 6.44, 18.37], [3.51, 8.29, 18.7], [3.51, 11.81, 19.87], [5.33, 9.78, 20.17], [5.37, 7.46, 20.63], [3.27, 9.39, 21.42], [5.41, 11.07, 22.12], [3.55, 6.9, 21.92], [1.17, 11.2, 33.48], [1.22, 9.53, 33.25], [6.26, 10.48, 32.68], [4.08, 11.5, 32.51], [4.06, 9.87, 32.05], [1.97, 10.83, 31.45], [6.81, 11.84, 31.05], [6.83, 10.19, 30.61], [4.72, 11.18, 30.19], [1.24, 9.56, 29.76], [1.23, 7.93, 29.33], [0.52, 11.5, 28.9], [5.4, 12.47, 28.46], [5.39, 10.84, 28.03], [1.88, 9.24, 27.57], [6.77, 10.21, 27.14], [6.76, 8.58, 26.68], [6.06, 12.15, 26.33], [2.57, 10.55, 25.83], [3.97, 11.53, 25.4], [0.45, 9.91, 25.01], [5.37, 10.88, 24.47], [5.34, 9.23, 24.02], [3.34, 10.25, 23.82], [2.57, 0.85, 33.48], [2.62, 12.12, 33.25], [0.68, 0.13, 32.68], [5.48, 1.15, 32.51], [5.46, 12.46, 32.05], [3.37, 0.49, 31.45], [1.23, 1.49, 31.05], [1.24, 12.78, 30.61], [6.12, 0.84, 30.19], [2.64, 12.15, 29.76], [2.63, 10.52, 29.33], [1.91, 1.16, 28.9], [6.79, 2.13, 28.47], [6.78, 0.5, 28.05], [3.27, 11.82, 27.6], [1.18, 12.79, 27.17], [1.18, 11.17, 26.7], [0.46, 1.8, 26.36], [3.94, 0.22, 25.87], [5.36, 1.18, 25.51], [1.82, 12.5, 25.03], [6.77, 0.51, 24.6], [6.74, 11.83, 24.05], [4.77, 0.04, 23.88], [3.97, 3.44, 33.48], [4.02, 1.78, 33.25], [2.07, 2.72, 32.68], [6.87, 3.74, 32.51], [6.85, 2.11, 32.05], [4.76, 3.08, 31.45], [2.62, 4.08, 31.05], [2.64, 2.44, 30.61], [0.53, 3.42, 30.19], [4.03, 1.8, 29.76], [4.03, 0.17, 29.33], [3.31, 3.74, 28.9], [1.21, 4.72, 28.46], [1.19, 3.09, 28.05], [4.66, 1.49, 27.62], [2.56, 2.46, 27.18], [2.56, 0.83, 26.74], [1.86, 4.39, 26.33], [5.33, 2.8, 25.9], [6.73, 3.73, 25.49], [3.18, 2.14, 25.1], [1.17, 3.06, 24.55], [1.14, 1.45, 24.19], [6.09, 2.46, 23.87], [5.36, 6.03, 33.48], [5.42, 4.36, 33.25], [3.47, 5.31, 32.68], [1.29, 6.33, 32.51], [1.27, 4.7, 32.05], [6.16, 5.66, 31.45], [4.02, 6.66, 31.05], [4.03, 5.02, 30.61], [1.93, 6.01, 30.19], [5.43, 4.39, 29.76], [5.42, 2.76, 29.33], [4.71, 6.33, 28.9], [2.6, 7.31, 28.45], [2.59, 5.68, 28.03], [6.05, 4.08, 27.62], [3.96, 5.05, 27.16], [3.93, 3.42, 26.74], [3.26, 6.98, 26.28], [6.72, 5.38, 25.86], [1.15, 6.31, 25.38], [4.59, 4.7, 25.06], [2.54, 5.62, 24.49], [2.53, 3.97, 24.05], [0.43, 4.92, 23.91], [6.76, 8.61, 33.48], [6.81, 6.95, 33.25], [4.87, 7.89, 32.68], [2.68, 8.91, 32.51], [2.66, 7.28, 32.05], [0.57, 8.25, 31.45], [5.42, 9.25, 31.05], [5.43, 7.61, 30.61], [3.33, 8.59, 30.19], [6.83, 6.98, 29.76], [6.82, 5.35, 29.33], [6.1, 8.91, 28.9], [4.0, 9.89, 28.45], [3.99, 8.26, 28.01], [0.48, 6.66, 27.59], [5.37, 7.64, 27.14], [5.34, 6.0, 26.71], [4.67, 9.57, 26.3], [1.16, 7.96, 25.78], [2.57, 8.92, 25.35], [6.0, 7.3, 25.01], [3.99, 8.25, 24.43], [3.93, 6.57, 24.05], [1.96, 7.56, 23.74]], "largest_force_eV_per_A": 0.027}, "notes_on_the_results": {"warnings": ["The comparison with measurements ranked the pairs of endings by their works of separation less the learned potential's costs of cutting their faces, and wasn't repeated with this ranking.", "Another pair of endings ties with the first in this ranking, so its values could have come first."], "why_null": "Values of other_endings that aren't known to be sound are left out."}, "run_times": ["structure search with the learned potential PET-MAD and D3 (228 atoms): 577 s on 16 vCPUs (Intel Xeon).", "r²SCAN+rVV10 relaxation of a slab in our DFT code, 7 runs (108 to 228 atoms): 51 to 824 s each on 16 vCPUs (AMD EPYC, Intel Xeon).", "r²SCAN+rVV10 single point of a slab in our DFT code, 3 runs (228 atoms): 597 to 1,024 s each on 60 vCPUs (Intel Xeon).", "r²SCAN+rVV10 single point of a slab in our DFT code, 4 runs (108 to 120 atoms): 79 to 430 s each on 16 vCPUs (AMD EPYC, Intel Xeon).", "r²SCAN+rVV10 single points of two or three slabs that differ in their far faces, for the ranking, in our DFT code, 2 runs (27 to 36 atoms): 296 to 324 s each on 16 vCPUs (Intel Xeon)."]}